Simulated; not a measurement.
{"formula": "Y2Ir2O7", "space_group": "Fd-3m", "property": "dilute substitutional solute", "of": {"solute": "Al"}, "method": {"name": "r²SCAN supercell, relaxed in a fixed cell and corrected for its strain", "program": "dft", "known_error": "In pure non-magnetic metals, plain r²SCAN missed 22 measured heats of solution by 0.13 eV on average and up to 0.5, 32 changes of volume by 0.6 Å³ and up to 3.8, with transition metals' the worst, and 18 bindings with a vacancy by 0.07 eV and up to 0.2, and all three heats at saturation were 0.3 to 0.7 eV too high; no compound was checked; no magnet was checked in this functional."}, "notes": ["One atom of Al took the place of one of Ir or Y or O in a ferromagnetic supercell of 88 atoms that repeats every 10.2 Å, and the atoms were relaxed in the fixed cell. Each of four unlike sites was calculated.", "An element's sites are numbered in the order in which the structure lists them.", "The values leave out spin–orbit coupling.", "The remaining notes are on the crystal's structure and ground state.", "Without a U, r²SCAN can turn an insulating oxide or halide with moments into a metal.", "The magnetic orders were compared without spin–orbit coupling, which is strong on Ir, and can change which is lowest.", "r²SCAN can give a metal moments that are too large, or that the real one lacks, and can choose the wrong order."], "caution": "The crystal's structure or ground state is in some doubt; see the notes after the results.", "values": {"replaces": "Ir", "heat_of_solution_from_its_element_eV": -6.36, "chemical_potential_of_the_replaced_atom_for_that_heat_from_its_element_eV": -0.79, "heat_of_solution_at_saturation_eV": 0.51, "change_of_volume_Å3_per_solute_atom": -4.6}, "structure": {"origin_choice": 2, "cell": {"a": 10.164}, "sites": [["Y", "16c", 0, 0, 0], ["Ir", "16d", 0.5, 0.5, 0.5], ["O", "8a", 0.125, 0.125, 0.125], ["O", "48f", 0.4128, 0.125, 0.125]], "relaxed_in": "r²SCAN", "starting_structure": "a calculated one from the Materials Project"}, "ground_state": {"method": "r²SCAN", "program": "dft", "energy_above_hull_meV_per_atom": 0, "magnetic_order": "ferromagnetic"}, "notes_on_the_results": {"notes": ["Its heat of solution on Ir is −6.36 eV, counted from fcc Al (space group Fm-3m), so dissolving it gives off heat. That is for the growth of the host that favours the solute most, with a chemical potential, counted from the element at 0 K, of −0.79 eV for Ir, in equilibrium with O₂ gas at 1000 K and 1 bar and solid Y₂O₃ from the Materials Project. The heat would be −5.06 eV on Y, 1.11 eV on O2 and 4.17 eV on O1, in the growth that favours each. So those differences needn't be site preferences. The Al prefers the site of Ir to that of Y by 1.44 eV where the host is grown poorest in Ir, the site of Ir to that of Y by 1.16 eV where it is poorest in Y, and the site of Ir to that of Y by 1.24 eV where it is poorest in O. At saturation the heat on Ir is 0.51 eV, with chemical potentials, counted from the elements at 0 K, of −6.84 eV for Al and −0.77 eV for Ir, in equilibrium with O₂ gas at 1000 K and 1 bar and solid YAlO₃ from the Materials Project. The higher the heat at saturation, the less dissolves.", "With the Al on Ir, relaxing moves the nearest atoms: 6 O by 0.06 Å inwards. The Al stays on the site, and as nearest neighbours has 6 O at 1.94 Å. By the cell's stress and the host's bulk modulus, each atom of Al would shrink the crystal by 4.6 Å³, or 39% of a mean atom's volume. The Al has next to no moment. It changes the crystal's net moment by +0.12 μB.", "On Y the Al would change the volume by −7.1 Å³, ends 0.64 Å off the site, and has 5 O at 1.85 to 2.03 Å. On O2 it would change the volume by +9.9 Å³, ends 2.18 Å off the site, and has 5 O at 2.20 to 2.24 Å and 4 Ir at 2.32 Å. On O1 it would change the volume by +11.5 Å³, ends 2.38 Å off the site, and has 3 O at 1.83 Å.", "No site between the atoms was calculated. Each cell was relaxed again after the Al had been pushed 0.3 Å off its place, so that no symmetry could hold it. That lowered the cell's energy by 0.69 eV for the lone Al on Y and 8.41 eV for the lone Al on O1, and the results above are for those forms. A lower form may still have been missed. Zero-point motion and the entropy of vibrations are left out.", "The remaining notes are on the crystal's structure and ground state.", "The Ir ions lie on a symmetry axis and, by a rough count from the net moment, may have their d level partly filled, and no run started from a Jahn–Teller distortion that alternates from ion to ion. So r²SCAN could have missed a gap that needs such a distortion, or an order of the orbitals or charges.", "Spin–orbit coupling takes the ground state's density of states at the Fermi level from 0.25 to 0.39 per eV per atom.", "Spin–orbit coupling takes the ground state's largest spin moment from 0.50 to 0.26 μB."]}, "run_times": {"this_property": ["Choice of a supercell: 3 s on 16 vCPUs (AMD EPYC).", "r²SCAN single point (22 atoms, 8×8×8 k-mesh, spin-polarised): 10 s on 16 vCPUs (AMD EPYC).", "r²SCAN single point, 8 runs (spin-polarised): from 13 s (22 atoms, 8×8×8 k-mesh) to 15 min (88 atoms, 128 k-points) on 16 vCPUs (AMD EPYC), summing to 43 min.", "r²SCAN relaxation in a fixed cell, 14 runs (88 atoms, 3×3×3 k-mesh, spin-polarised): from 43 s (4 steps) to 8.7 min (15 steps) on 16 vCPUs (AMD EPYC), summing to 46 min.", "Together these used 24 vCPU-hours.", "Its runs, timed or not, include those on the perfect crystal, but not any shared ones behind its elements' energies and its competing phases."]}}